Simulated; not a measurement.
{"formula": "Mn3WO6", "space_group": "R-3", "property": "infrared spectrum", "method": {"name": "r²SCAN+U (U = 1.7 eV on Mn and 3 eV on W), from the harmonic vibrations at Γ and the Born charges, with those charges from Berry phases, and with the electronic permittivity in HSE06", "program": "dft", "known_error": "In our tests of r²SCAN on 200 measured infrared and Raman lines of 41 crystals, half of the frequencies were within 1.6% and nine in ten within 7%, soft ones worst, but no intensity was compared with a measurement; none of those tests was on a magnet."}, "notes": ["By symmetry, the optical modes are 9Ag + 9Eg, seen in Raman spectra alone; and 10Au + 10Eu, seen in infrared spectra alone.", "The magnetic order has less symmetry than the atoms, and the modes are averaged over its domains, so any splitting that it causes is left out.", "The lines are at their harmonic, transverse frequencies. Stability away from Γ wasn't calculated. Intensities are areas, averaged over directions and for a mole of the formula as it's written. A relative one has the largest as 100, and is null where symmetry forbids the line. Brackets give the direction of the field that is absorbed. Only the main shares of the kinetic energy are given. A line with no motion named may still stretch bonds.", "The values leave out spin–orbit coupling.", "The remaining notes are on the crystal's structure and ground state.", "In our tests on oxides of divalent Mn or Ni, the gap in r²SCAN with a U was mostly too narrow, by up to 1.8 eV.", "r²SCAN+U can choose the wrong magnetic order, or give one to a crystal that really has none."], "caution": "Some of these results are doubtful; see the notes after them.", "structure": {"cell": {"a": 8.89, "c": 10.475}, "sites": [["Mn", "18f", 0.039, 0.2684, 0.2103], ["W", "3a", 0, 0, 0], ["W", "3b", 0, 0, 0.5], ["O", "18f", 0.0194, 0.1817, 0.8893], ["O", "18f", 0.0257, 0.1929, 0.3996]], "relaxed_in": "r²SCAN+U (U = 1.7 eV on Mn and 3 eV on W)", "starting_structure": "a measured one from the Crystallography Open Database"}, "values": {"infrared_active_lines": 20, "strongest_line_cm-1": 555, "its_intensity_km_per_mol": 2259, "total_intensity_km_per_mol": 10895, "highest_polar_longitudinal_frequency_cm-1": 744, "lines": [{"frequency_cm-1": 75, "symmetry": "Eu (⊥ c)", "relative_intensity": 7, "raman_active": false, "kinetic_energy": "W 54%, Mn 36%"}, {"frequency_cm-1": 87, "symmetry": "Au (∥ c)", "relative_intensity": 0, "raman_active": false, "kinetic_energy": "W 52%, Mn 43%"}, {"frequency_cm-1": 118, "symmetry": "Eu (⊥ c)", "relative_intensity": 8, "raman_active": false, "kinetic_energy": "Mn 78%, O 16%"}, {"frequency_cm-1": 136, "symmetry": "Eg", "relative_intensity": null, "raman_active": true, "kinetic_energy": "Mn 73%, O 27%"}, {"frequency_cm-1": 148, "symmetry": "Au (∥ c)", "relative_intensity": 1, "raman_active": false, "kinetic_energy": "Mn 81%"}, {"frequency_cm-1": 163, "symmetry": "Ag", "relative_intensity": null, "raman_active": true, "kinetic_energy": "Mn 87%"}, {"frequency_cm-1": 164, "symmetry": "Ag", "relative_intensity": null, "raman_active": true, "kinetic_energy": "Mn 94%"}, {"frequency_cm-1": 171, "symmetry": "Eu (⊥ c)", "relative_intensity": 76, "raman_active": false, "kinetic_energy": "O 46%, Mn 36%, W 19%"}, {"frequency_cm-1": 179, "symmetry": "Eg", "relative_intensity": null, "raman_active": true, "kinetic_energy": "Mn 71%, O 29%"}, {"frequency_cm-1": 179, "symmetry": "Au (∥ c)", "relative_intensity": 15, "raman_active": false, "kinetic_energy": "O 54%, Mn 27%, W 19%"}, {"frequency_cm-1": 197, "symmetry": "Eg", "relative_intensity": null, "raman_active": true, "kinetic_energy": "O 75%, Mn 25%"}, {"frequency_cm-1": 202, "symmetry": "Au (∥ c)", "relative_intensity": 6, "raman_active": false, "kinetic_energy": "Mn 46%, W 31%, O 22%"}, {"frequency_cm-1": 216, "symmetry": "Ag", "relative_intensity": null, "raman_active": true, "kinetic_energy": "O 83%, Mn 17%"}, {"frequency_cm-1": 218, "symmetry": "Eu (⊥ c)", "relative_intensity": 6, "raman_active": false, "kinetic_energy": "Mn 50%, W 29%, O 21%"}, {"frequency_cm-1": 231, "symmetry": "Eg", "relative_intensity": null, "raman_active": true, "kinetic_energy": "Mn 61%, O 39%"}, {"frequency_cm-1": 232, "symmetry": "Ag", "relative_intensity": null, "raman_active": true, "kinetic_energy": "Mn 63%, O 37%"}, {"frequency_cm-1": 234, "symmetry": "Au (∥ c)", "relative_intensity": 3, "raman_active": false, "kinetic_energy": "O 84%"}, {"frequency_cm-1": 253, "symmetry": "Ag", "relative_intensity": null, "raman_active": true, "kinetic_energy": "O 65%, Mn 35%"}, {"frequency_cm-1": 253, "symmetry": "Eu (⊥ c)", "relative_intensity": 19, "raman_active": false, "kinetic_energy": "O 66%, Mn 24%"}, {"frequency_cm-1": 261, "symmetry": "Eg", "relative_intensity": null, "raman_active": true, "kinetic_energy": "Mn 66%, O 34%"}, {"frequency_cm-1": 278, "symmetry": "Au (∥ c)", "relative_intensity": 18, "raman_active": false, "kinetic_energy": "O 83%, Mn 16%"}, {"frequency_cm-1": 294, "symmetry": "Eu (⊥ c)", "relative_intensity": 23, "raman_active": false, "kinetic_energy": "O 71%, Mn 17%"}, {"frequency_cm-1": 317, "symmetry": "Au (∥ c)", "relative_intensity": 36, "raman_active": false, "kinetic_energy": "O 52%, Mn 25%, W 23%"}, {"frequency_cm-1": 319, "symmetry": "Eu (⊥ c)", "relative_intensity": 71, "raman_active": false, "kinetic_energy": "O 76%"}, {"frequency_cm-1": 377, "symmetry": "Eu (⊥ c)", "relative_intensity": 10, "raman_active": false, "kinetic_energy": "O 83%"}, {"frequency_cm-1": 410, "symmetry": "Au (∥ c)", "relative_intensity": 3, "raman_active": false, "kinetic_energy": "O 87%"}, {"frequency_cm-1": 415, "symmetry": "Eg", "relative_intensity": null, "raman_active": true, "kinetic_energy": "O 99%"}, {"frequency_cm-1": 423, "symmetry": "Ag", "relative_intensity": null, "raman_active": true, "kinetic_energy": "O 98%"}, {"frequency_cm-1": 429, "symmetry": "Ag", "relative_intensity": null, "raman_active": true, "kinetic_energy": "O 98%"}, {"frequency_cm-1": 456, "symmetry": "Eg", "relative_intensity": null, "raman_active": true, "kinetic_energy": "O 98%"}, {"frequency_cm-1": 517, "symmetry": "Au (∥ c)", "relative_intensity": 28, "raman_active": false, "kinetic_energy": "O 91%", "motion": "stretches W–O"}, {"frequency_cm-1": 555, "symmetry": "Eu (⊥ c)", "relative_intensity": 100, "raman_active": false, "kinetic_energy": "O 95%", "motion": "stretches W–O"}, {"frequency_cm-1": 598, "symmetry": "Eu (⊥ c)", "relative_intensity": 12, "raman_active": false, "kinetic_energy": "O 95%", "motion": "stretches W–O"}, {"frequency_cm-1": 611, "symmetry": "Au (∥ c)", "relative_intensity": 39, "raman_active": false, "kinetic_energy": "O 97%", "motion": "stretches W–O"}, {"frequency_cm-1": 624, "symmetry": "Eg", "relative_intensity": null, "raman_active": true, "kinetic_energy": "O 100%", "motion": "stretches W–O"}, {"frequency_cm-1": 679, "symmetry": "Eg", "relative_intensity": null, "raman_active": true, "kinetic_energy": "O 100%", "motion": "stretches W–O"}, {"frequency_cm-1": 801, "symmetry": "Ag", "relative_intensity": null, "raman_active": true, "kinetic_energy": "O 100%", "motion": "stretches W–O"}, {"frequency_cm-1": 806, "symmetry": "Ag", "relative_intensity": null, "raman_active": true, "kinetic_energy": "O 100%", "motion": "stretches W–O"}]}, "ground_state": {"method": "r²SCAN+U", "program": "dft", "energy_above_hull_meV_per_atom": 14, "magnetic_order": "ferrimagnetic", "kind_of_order_is_decided_in_this_method": false}, "notes_on_the_results": {"notes": ["The field's k-mesh was a little too coarse. So HSE06's response is corrected by half of the change that PBEsol+U shows from that mesh to a converged one, since HSE06's electronic permittivity changed by about that share in our tests. Uncorrected, the mean electronic permittivity is 4.69. In our tests HSE06's electronic permittivity was 5% below the measured one in MnO, and 7 to 25% below PBEsol+U's in four oxides.", "The Born charges, as means over directions and each element's atoms, are 2.51 for Mn, 7.97 for W and −2.58 for O.", "The remaining notes are on the crystal's structure and ground state.", "The magnetic order is undecided, since the lowest states are too close to rank with confidence.", "The gap depends on the order: in r²SCAN+U and on the same k-points, another state, with opposed spins and no net moment, has a gap that is 0.32 eV wider."]}, "run_times": {"this_property": ["r²SCAN+U finite-difference Γ-point phonons with their ground state (20 atoms, 72 k-points, spin-polarised): 24 min on 16 vCPUs (AMD EPYC).", "r²SCAN+U single point with Berry-phase polarisation, 61 runs (20 atoms, 5×5×5 k-mesh, spin-polarised): 93 s to 4.2 min each on 16 vCPUs (AMD EPYC), summing to 2.5 h.", "HSE06 single point (20 atoms, 16 k-points, spin-polarised): 39 s on 16 vCPUs (AMD EPYC).", "HSE06 DFPT permittivity and Born charges with their ground state (20 atoms, 16 k-points, spin-polarised): 23 min on 16 vCPUs (AMD EPYC).", "PBEsol+U single point (20 atoms, 36 k-points, spin-polarised): 20 s on 4 vCPUs (AMD EPYC).", "PBEsol+U single point (20 atoms, 168 k-points, spin-polarised): 24 s on 16 vCPUs (AMD EPYC).", "PBEsol+U single point with band energies, 3 runs (20 atoms, 168 k-points, spin-polarised): from 24 s (bands at 15 k-points) to 39 s (bands at 177 k-points) on 16 vCPUs (AMD EPYC), summing to 95 s.", "PBEsol+U DFPT permittivity and Born charges with their ground state (20 atoms, 16 k-points, spin-polarised): 77 s on 16 vCPUs (AMD EPYC).", "PBEsol+U DFPT permittivity and Born charges with their ground state (20 atoms, 72 k-points, 288-point k-mesh for the field's response in a reduced basis, spin-polarised): 5.6 min on 32 vCPUs (AMD EPYC).", "Together these used 56 vCPU-hours."]}}